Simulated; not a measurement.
{"formula": "CuPN2", "space_group": "I-42d", "property": "point defect", "of": {"defect": "Cu vacancy"}, "method": {"name": "r²SCAN supercell at one k-point, searched from several starting structures in PBEsol, corrected for its size, and set against HSE06's band edges", "program": "VASP 6.6.1, with our DFT code for the band edges and the permittivity, and pydefect 0.10.1 for the correction", "known_error": "This sort of defect wasn't checked systematically, but donors' levels deeper than 0.1 eV were 0.4 eV from measured ones on average, and anion vacancies' 0.6 eV, and localised holes were up to 0.8 eV too deep; formation energies were 0.5 eV off for Schottky and Frenkel pairs, nearly all in halides, and a like calculation of neutral oxygen vacancies was 0.8 eV off."}, "notes": ["Charges from +1 to −1 were calculated, in a supercell of 96 atoms whose images lie 9.9 Å apart. There, at one mean-value k-point, away from Γ, VASP relaxed six defect structures with PBEsol, and then, with r²SCAN, the best at each charge that the defect held. A relaxation stops, often at its first step in the second functional, once it is predicted to gain under 4 meV more in the first or 8 meV in the second, and that gain is counted. One that runs out of steps may have up to 50 meV left. The size correction (after Kumagai and Oba) uses a static permittivity of 10.3 to 10.4 by axis.", "Aligned by the mean electrostatic potential, HSE06's valence-band top lies 1.15 eV below r²SCAN's, and its conduction-band bottom 0.01 eV below r²SCAN's, whose gap is 2.14 eV with the supercell's settings. Unless it is said below, a deep level stays put while those edges move, so its depth changes by that edge's shift.", "The remaining notes are on the crystal's structure and ground state.", "The gap in r²SCAN is typically 20 to 30% too narrow, by our tests."], "caution": "Some of these results are doubtful; see the notes after them.", "values": {"host_band_gap_eV": 3.29, "stable_charges": [0, -1], "further_charges_may_be_stable": true, "transition_levels": [{"charges": "0/-1", "above_valence_band_eV": 0.55, "below_conduction_band_eV": 2.74, "kind": "hole localised at the defect"}], "formation_energy_with_fermi_level_at_valence_band_top_eV": {"0": 0.41, "-1": 0.96}, "formation_energy_with_fermi_level_in_mid_gap_eV": -0.68, "growth_for_these_energies": {"chemical_potentials_from_elements_at_0_K_eV": {"Cu": 0.0}, "in_equilibrium_with": ["the phases into which the crystal would decompose, in its place", "elemental Cu", "solid P₃N₅ from the Materials Project"]}, "unpaired_electrons": {"0": 1, "-1": 0}, "capture_of_a_carrier": {"charge_before": 0, "captures": "electron", "zero_phonon_line_eV": 2.74, "relaxation_energy_eV": 0.27, "mean_phonon_energy_meV": 93, "huang_rhys_factor": 2.9, "classical_barrier_to_nonradiative_capture_eV": 5.67, "emission_peak_if_radiative_eV": 2.47, "emission_width_at_300_K_eV": 0.38}}, "structure": {"cell": {"a": 4.461, "c": 7.692}, "sites": [["Cu", "4a", 0, 0, 0], ["P", "4b", 0, 0, 0.5], ["N", "8d", 0.3341, 0.25, 0.125]], "relaxed_in": "r²SCAN", "starting_structure": "a calculated one from the Materials Project"}, "ground_state": {"method": "r²SCAN", "program": "our DFT code", "energy_above_hull_meV_per_atom": 16, "magnetic_order": "none"}, "notes_on_the_results": {"notes": ["At the level (0/−1) the hole is localised on a single Cu (one with 4 N neighbours). Its energy is taken from the orbital that it empties, in the distorted cell with that orbital filled, since r²SCAN would spread it out, and moves with the valence-band top from r²SCAN to HSE06. It isn't known whether the defect can turn positive, since no starting structure put a second hole into the first one's distortion.", "At a charge of −1, its 4 nearest N (at first 2.09 Å away) move about 0.05 Å outwards. At a charge of 0 the defect has the localised hole. 66% of its orbital is on one Cu, with 7% on another Cu nearby. The first Cu's 4 bonds to N, of 2.07 to 2.11 Å, change by between −0.05 and +0.01 Å.", "By these energies the crystal can't form from N₂ at 1000 K and 1 bar (−1.03 eV for N), so, of the growths that its competing phases allow, the one that needs the least of that gas is taken, whether or not it is the best. These energies put the crystal 14 meV per atom above its competing phases of other formulas, which is within the functional's error, so it is taken as level with them, which narrows the chemical potentials' range or fixes them.", "At a charge of 0 the defect can capture an electron from the conduction-band bottom, which frees 2.74 eV. The atoms then move, by 0.9 amu^½ Å in mass-weighted distance, and give 0.27 eV to phonons, so the emission peaks at 2.47 eV. Of that relaxation, 0.13 eV is the correction for the cell's size, mostly for the ions' polarisation beyond it. The motion and its forces are only those within the cell. By the forces that set off that motion, the phonons' mean energy is 93 meV, and so the Huang–Rhys factor is 2.9. That makes the band 0.37 eV wide at half its height in the cold, and 0.38 eV at 300 K. The two states' parabolas cross 5.7 eV up, which is the classical barrier to capture without light. Any error in HSE06's gap passes into these energies. Stiff modes rule the phonons' mean energy, so the Huang–Rhys factor is a lower bound. In our tests in GaN, this method's emission peaks were 0.15 to 0.9 eV too low.", "With the Fermi level less than 2.33 eV below the conduction-band bottom its energy is below zero, so it would form until it had pushed the Fermi level back.", "HSE06 often makes so wide a gap too narrow, by a few tenths of an eV or, in the widest, by over 2 eV, so levels may lie further from one edge or both than is given, and one just inside the true gap may be missed. The edges' error also passes into the formation energies of charged states, and of those with a shallow or localised carrier."]}, "run_times": {"this_property": ["Our DFT code, r²SCAN single point (8 atoms, 5×5×5 k-mesh): 5 s on 4 vCPUs (AMD EPYC).", "Our DFT code, HSE06 single point with band energies (8 atoms, 5×5×5 k-mesh, bands at 2 k-points): 12 s on 16 vCPUs (AMD EPYC).", "Our DFT code, r²SCAN single point with band energies (8 atoms, 245 k-points, bands at 4 k-points): 7 s on 4 vCPUs (AMD EPYC).", "Our DFT code, r²SCAN DFPT Γ-point phonons, permittivity and Born charges with their ground state (8 atoms, 200 k-points, further k-points of its own for the field's response): 14 s on 16 vCPUs (AMD EPYC).", "pydefect, finite-size charge corrections, 8 runs: 2 to 3 s each on 4 vCPUs (AMD EPYC), summing to 20 s.", "Its runs, timed or not, include those on the perfect crystal, and any on an element, but not those behind its hull of competing phases."]}}